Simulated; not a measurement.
{"formula": "La4Au2In5", "space_group": "P2/m", "property": "electric field gradients and quadrupole couplings", "method": {"name": "r²SCAN", "program": "dft", "known_error": "These runs use's own PAW data, which differ from the ground state's."}, "notes": ["The gradients are for atoms at rest. Vzz is the tensor's principal value of largest size. A coupling is the size of eQVzz/h, for the isotope's tabulated quadrupole moment Q (Stone, IAEA, INDC(NDS)-0833, 2021). A site's number counts its element's sites in the structure's order.", "Spin–orbit coupling is left out, which can move the gradients at and beside Au and In. In our tests it moved some heavy elements' by next to nothing, and Bi's in Bi₂Se₃ by over half."], "structure": {"cell": {"a": 7.983, "b": 3.782, "c": 10.281, "beta": 94.61}, "sites": [["La", "2m", 0.2499, 0, 0.5551], ["La", "2m", 0.3301, 0, 0.1277], ["Au", "2n", 0.4353, 0.5, 0.3628], ["In", "1b", 0, 0.5, 0], ["In", "2n", 0.0508, 0.5, 0.3011], ["In", "2n", 0.3066, 0.5, 0.8406]], "relaxed_in": "r²SCAN", "starting_structure": "a calculated one from the Alexandria database"}, "values": {"sites": {"La1": {"Vzz_1e21_V_per_m2": 4.56, "asymmetry": 0.5, "isotope": "139La", "quadrupole_coupling_size_MHz": 22.7, "highest_NQR_line_MHz": 4.74}, "La2": {"Vzz_1e21_V_per_m2": -4.76, "asymmetry": 0.44, "isotope": "139La", "quadrupole_coupling_size_MHz": 23.7, "highest_NQR_line_MHz": 4.98}, "Au": {"Vzz_1e21_V_per_m2": 25.9, "asymmetry": 0.24, "Vzz_axis": "along b", "isotope": "197Au", "quadrupole_coupling_size_MHz": 343, "highest_NQR_line_MHz": 173}, "In1": {"Vzz_1e21_V_per_m2": -16.4, "asymmetry": 0.33, "isotope": "115In", "quadrupole_coupling_size_MHz": 307, "highest_NQR_line_MHz": 50.7}, "In2": {"Vzz_1e21_V_per_m2": -9.81, "asymmetry": 0.48, "isotope": "115In", "quadrupole_coupling_size_MHz": 183, "highest_NQR_line_MHz": 30.0}, "In3": {"Vzz_1e21_V_per_m2": -10.3, "asymmetry": 0.39, "isotope": "115In", "quadrupole_coupling_size_MHz": 191, "highest_NQR_line_MHz": 31.5}}}, "ground_state": {"method": "r²SCAN", "program": "dft", "energy_above_hull_meV_per_atom": 89, "magnetic_order": "none"}, "notes_on_the_results": {"notes": ["By Löwdin's projections in the DFT code, Au's d orbitals hold 9.56 electrons, and dxy + dx²−y² − (dxz + dyz)/2 − dz² is −0.02, with z along the axis of Vzz. These counts move charge from anions to cations, so they compare only between sites with like neighbours, and to about 0.03 electron. A positive imbalance makes Vzz more positive, but uneven p orbitals, which aren't counted, often outweigh it.", "The gradient at Au is less sure than the known error says. Those of linear gold(I) were 11 to 38% too small, and those of square-planar gold(III) up to 1.9 mm/s off, most of all where the measured one is near zero.", "At La1, La2, In1, In2 and In3, a coarser mesh of k-points may change the gradient by up to a quarter, or by 0.04 × 10²¹ V/m² where it is small."]}, "run_times": {"this_property": ["r²SCAN single point with electric field gradients (11 atoms, 616 k-points): 83 s on 4 vCPUs (Intel Xeon).", "r²SCAN single point with electric field gradients on a coarser k-mesh as a check (11 atoms, 280 k-points): 94 s on 4 vCPUs (Intel Xeon).", "r²SCAN single point (11 atoms, 280 k-points): 14 s on 16 vCPUs (AMD EPYC).", "Together these used 16 vCPU-minutes."]}}